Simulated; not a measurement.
{"property": "formation energy and charge levels of a defect in a 2D semiconductor or insulator", "host": "monolayer h-BN (honeycomb)", "formula": "BN", "defect": "Mo on a site of N", "symbol": "Mo_N", "series": ["Atoms on a site of N, in monolayer h-BN, with what is put in changing", "Monolayers with Mo on the site of an anion, with the host changing"], "method": "Plane-wave PAW DFT in our DFT code, on a free-standing monolayer that repeats only in its plane, with no symmetry and no vibrations. r²SCAN+rVV10 made 72 rough relaxations in a cell of 50 sites at one k-point, from different sites, remade bonds, random moves and net spins, and from the lowest neutral shapes among 120 relaxations in the learned potential PET-MAD and in another. r²SCAN+rVV10 relaxed the lowest few at each charge in the main cell of 162 sites at Γ, and HSE06, which has no dispersion here, relaxed the lowest few of those, and each charge's shape at the next. r²SCAN+rVV10 also tried HSE06's lowest. rev-vdW-DF2 relaxed only r²SCAN+rVV10's lowest, or failing that HSE06's. Each of these three functionals has its own lattice, which is held. Forces were brought under 0.025 eV/Å. The charges from −2 to +2 were tried. The screened hybrid is a single point on HSE06's structure. It is r²SCAN with a share of exact exchange that follows the sheet's calculated screening, from 18% at short range to 100% at long range. Spin–orbit coupling is only in the values that name it, which are single points with any moment along the normal. Each listed charge's lowest state in the main cell was tested by our DFT code's search for lower electronic states. A charged cell is corrected to a lone defect by our own form of the dielectric-slab correction (after Komsa and others, Phys. Rev. X 4, 031044), with r²SCAN+rVV10's static polarisabilities and the far atoms' potentials.", "lab_check_and_known_error": "This kind missed its lab check for levels, sites and ionisation energies, and passed it for the type of doping. The levels were measured by tunnelling in Mo and W dichalcogenides on substrates, while these sheets are free, and are themselves uncertain by 0.1 to 0.35 eV. With spin–orbit shifts added, HSE06's one-electron levels missed 21 measured depths by 0.30 eV on average (14% of the gap, against a mark of 10%), mostly by being shallower, and ordered 87% of clearly different pairs rightly. Its charge transition levels missed 12 by 0.29 eV (15%), the screened hybrid's by 0.27 (14%), and both ordered only 55% rightly. HSE06 had the measured type of doping in 24 of 26 cases, and the site, shape or spin in 10 of 14, some of them measured on thicker crystals, and two hosts' ionisation energies missed by 3% on average. Before doubtful measurements were set aside those were 25 of 29, 10 of 15 and, for three hosts, 6%. No formation energy was checked against a measurement. In r²SCAN+rVV10, and mostly in Mo and W dichalcogenides, a cell about twice as large moved formation energies and levels by 0.02 eV on average (under 1% of the mean energy or gap), though a shallow carrier's can move by 0.2. In that functional VASP repeated 49 formation energies to 0.02 eV on average (0.7% of their mean size), and 99 levels to under 0.01 eV (0.3% of the gap). In 59 cases from across this kind, a search with three times the starts found an HSE06 state that was over 0.1 eV lower (4% of a typical gap) at 10 of 195 charges, by up to 0.85 eV, though at none in a Mo or W dichalcogenide.", "definitions": "A defect counts as named while its guests stay near their sites and no other atom leaves its own by most of a bond. Other defects of the same atoms, such as swaps, weren't searched in full. Charge transition levels are thermodynamic, between the lowest shapes and spins found at each charge, and include the weakly screened energy of charging a sheet in vacuum. Of the band gaps, only the screened hybrid's and G₀W₀'s have that energy too, so a level just beyond another method's edge (a negative depth) can be inside a free sheet's gap. The screened hybrid's depths can be a few tenths of an eV too large, as its gap is mostly wider than G₀W₀'s and lacks spin–orbit coupling. A substrate or a dielectric would narrow the gap, and make donors and acceptors shallower. A carrier spreads over the cell if its mean weight on the outer half of the atoms is over 60% of that on all. A charge that is only such a carrier isn't counted, and a method that doesn't hold a charge has no value for its levels. A defect that is positive at mid-gap acts as a donor, and one that is negative as an acceptor, while a neutral one may still be a deep trap. There two charges are given where a level lies within 0.1 eV, and a neutral defect's spread carrier counts as given up. The screening length is 2π times the in-plane polarisability. One-electron levels are Kohn–Sham eigenvalues above that method's valence band, aligned by the far atoms with no charge correction. They're among the ten bands on either side of the last filled one, less those that spread over the cell. Without spin or spin–orbit coupling each holds two electrons. HSE06's solid reservoirs have r²SCAN+rVV10's cells, which are scaled to its own minimum unless they hold layers, chains or molecules. In a limit that is rich in one of the host's elements, the monolayer sets the other's, and no further compound is considered. A method in which the monolayer is unstable against its elements has no such limits. Heights count from the bent sheet, and nearest atoms are in Å from the defect's middle, with z along the normal. Moments are Hirshfeld's. A small v is a vacancy.", "notes": ["The bottom of this sheet's conduction band is a weakly bound state near the vacuum level, so depths from it are less sure.", "Mo_N(+1) is counted, in r²SCAN+rVV10 and the runs that start from it, with a net spin of 2 μB and another shape. There: One Mo lies 1.59 Å along the normal and 0.27 Å sideways from a site of N, with 3 B at 2.07, 2.10 and 2.19 Å and 1 N at 2.65 Å. The sheet bends by 0.5 Å across the cell.", "Mo_N(+1) has another spin within 0.05 eV in HSE06, so its spin is undecided.", "Mo_N(-1) bends or strains the whole cell, so its energy depends on the cell's size.", "In HSE06 the level to the charge +2 lies well inside the valence band, and isn't listed.", "At the charge -2, HSE06 didn't hold a further electron at the defect."], "host_values": {"lattice_constants_Å": {"HSE06": [2.495], "r²SCAN+rVV10": [2.499], "rev-vdW-DF2": [2.509]}, "bonds_in_HSE06_Å": {"B–N": [1.44]}, "band_gap_eV": {"HSE06": 5.67, "screened hybrid": 7.72, "r²SCAN+rVV10": 5.21, "rev-vdW-DF2": 4.36, "r²SCAN+rVV10 with spin–orbit coupling": 5.21, "G₀W₀ from r²SCAN, on HSE06's structure": 7.34}, "valence_band_from_the_vacuum_eV": {"HSE06": -6.57, "screened hybrid": -7.85, "r²SCAN+rVV10": -6.04, "rev-vdW-DF2": -5.97, "r²SCAN+rVV10 with spin–orbit coupling": -6.04}, "static_screening_length_in_r²SCAN+rVV10_Å": 8.6, "formation_energy_eV_per_formula_unit": {"HSE06": -2.67, "r²SCAN+rVV10": -2.69, "rev-vdW-DF2": -2.55}}, "formation_energy_when_neutral_eV": {"caution": "Some of these results are doubtful; see the notes after them.", "from bcc Mo and N₂ gas": {"HSE06": 9.94, "r²SCAN+rVV10": 10.32, "rev-vdW-DF2": 10.28}, "on the two limits": "They are lower bounds, since a guest's own compounds with the host's elements may form first, which can raise them by several eV.", "B-rich, with Mo from bcc Mo": {"HSE06": 7.27, "r²SCAN+rVV10": 7.63, "rev-vdW-DF2": 7.73}, "N-rich, with Mo from bcc Mo": {"HSE06": 9.94, "r²SCAN+rVV10": 10.32, "rev-vdW-DF2": 10.28}, "notes_on_the_results": {"caution": ["The defect bends or strains the whole cell, so its energies depend on the cell's size, and a substrate would change them."]}}, "charge_with_the_Fermi_level_at_mid_gap": {"HSE06": "0", "screened hybrid": "0", "r²SCAN+rVV10": "0", "rev-vdW-DF2": "0"}, "charges_stable_within_the_gap": {"HSE06": [1, 0, -1], "screened hybrid": [1, 0, -1]}, "charge_transition_levels": [{"transition": "(+1/0)", "caution": "Some of these results are doubtful; see the notes after them.", "from_the_vacuum_eV": {"HSE06": -5.62, "screened hybrid": -5.85, "r²SCAN+rVV10": -5.69, "rev-vdW-DF2": -5.78, "r²SCAN+rVV10 with spin–orbit coupling": -5.69}, "above_the_valence_band_eV": {"HSE06": 0.94, "screened hybrid": 2.0, "r²SCAN+rVV10": 0.35, "rev-vdW-DF2": 0.2, "r²SCAN+rVV10 with spin–orbit coupling": 0.35}, "below_the_conduction_band_eV": {"HSE06": 4.72, "screened hybrid": 5.72, "r²SCAN+rVV10": 4.85, "rev-vdW-DF2": 4.17, "r²SCAN+rVV10 with spin–orbit coupling": 4.85}, "notes_on_the_results": {"caution": ["At the charge +1, r²SCAN+rVV10 has another shape or spin than HSE06, and rev-vdW-DF2 starts from that."]}}, {"transition": "(0/-1)", "from_the_vacuum_eV": {"HSE06": -2.14, "screened hybrid": -2.08, "r²SCAN+rVV10": -2.18, "rev-vdW-DF2": -2.63, "r²SCAN+rVV10 with spin–orbit coupling": -2.18}, "above_the_valence_band_eV": {"HSE06": 4.42, "screened hybrid": 5.77, "r²SCAN+rVV10": 3.86, "rev-vdW-DF2": 3.34, "r²SCAN+rVV10 with spin–orbit coupling": 3.86}, "below_the_conduction_band_eV": {"HSE06": 1.24, "screened hybrid": 1.96, "r²SCAN+rVV10": 1.35, "rev-vdW-DF2": 1.02, "r²SCAN+rVV10 with spin–orbit coupling": 1.35}}], "agreement_of_the_methods": "HSE06, r²SCAN+rVV10 and rev-vdW-DF2 agree on the sign of the formation energy from the elements, and span 0.38 eV, or 4% of the largest. HSE06, screened hybrid, r²SCAN+rVV10 and rev-vdW-DF2 agree on its charge at mid-gap. From the vacuum, the 4 functionals' (+1/0) levels span 0.23 eV, or 4% of HSE06's gap. From the vacuum, the 4 functionals' (0/-1) levels span 0.55 eV, or 10% of HSE06's gap.", "states": [{"charge": 1, "method": "HSE06", "net_spin_μB": 0, "structure": "One Mo lies 1.40 Å along the normal and 0.68 Å sideways from a site of N, with 4 B at 1.97 (×2), 2.33 and 2.59 Å and 2 N at 2.33 Å. The sheet bends by 0.4 Å across the cell.", "Bader_charges_e": ["Mo +0.42"], "one_electron_levels_in_the_gap_eV": {"HSE06": ["0.20: filled, 55% on Mo, 26% on N, 20% on B", "2.78: empty, 65% on Mo, 23% on B, 12% on N", "3.13: empty, 73% on Mo, 15% on B, 12% on N", "3.64: empty, 74% on Mo, 17% on B, 8% on N", "4.75: empty, 55% on B, 23% on Mo, 22% on N", "5.14: empty, 40% on Mo, 35% on B, 25% on N", "5.65: empty, 68% on B, 31% on N"], "r²SCAN+rVV10 with spin–orbit coupling": ["1.16: empty", "1.75: empty", "2.06: empty", "2.40: empty", "2.66: empty", "3.25: empty", "3.68: empty", "3.98: empty", "4.07: empty", "4.45: empty", "4.56: empty", "4.81: empty", "4.98: empty", "5.02: empty", "5.12: empty", "5.15 (×2): empty", "5.19 (×2): empty"]}, "charge_correction_eV": 0.95, "nearest_atoms": ["Mo 0.00 0.34 1.54", "B 0.00 -1.72 0.45", "B -1.38 0.33 0.14", "B 1.39 0.33 0.15", "N -1.25 1.79 0.21", "N 1.25 1.79 0.22", "N 1.24 -2.45 0.26", "N -1.24 -2.45 0.25", "N 2.55 -0.37 -0.19", "N -2.54 -0.37 -0.20", "B 0.00 2.54 0.17", "B 2.52 -1.80 0.01", "B -2.51 -1.80 0.00"], "next_states_found": [{"higher_by_eV": {"HSE06": 0.04}, "net_spin_μB": 2, "structure": "One Mo lies 1.59 Å along the normal and 0.29 Å sideways from a site of N, with 3 B at 2.06, 2.10 and 2.20 Å and 1 N at 2.63 Å. The sheet bends by 0.5 Å across the cell."}, {"higher_by_eV": {"HSE06": 0.17}, "net_spin_μB": 4, "structure": "One Mo lies 1.79 Å along the normal from a site of N, with 3 B at 2.15 and 2.29 (×2) Å. The sheet bends by 0.6 Å across the cell."}]}, {"charge": 0, "method": "HSE06", "net_spin_μB": 3, "structure": "One Mo lies 1.72 Å along the normal from a site of N, with 3 B at 2.13 Å. The sheet bends by 0.7 Å across the cell.", "largest_moments_μB": ["Mo 2.49", "B 0.08", "B 0.08", "B 0.08"], "Bader_charges_e": ["Mo +0.28"], "one_electron_levels_in_the_gap_eV": {"HSE06": ["0.45 (×2): up, filled, 45% on Mo, 31% on B, 24% on N", "1.25 (×2): up, filled, 79% on Mo, 11% on B, 9% on N", "1.43: up, filled, 57% on Mo, 25% on B, 18% on N", "4.32: up, empty, 82% on Mo, 14% on B", "5.24 (×2): up, empty, 49% on Mo, 31% on B, 20% on N", "1.04 (×2): down, filled, 42% on Mo, 38% on B, 19% on N", "3.74: down, empty, 43% on B, 41% on Mo, 16% on N", "5.09 (×3): down, empty, 70% on Mo, 22% on B, 8% on N"], "r²SCAN+rVV10 with spin–orbit coupling": ["0.49: filled", "0.53: filled", "0.98 (×2): filled", "1.18: filled", "1.23: filled", "1.32: filled", "3.00: empty", "3.69: empty", "4.09: empty", "4.18: empty", "4.49: empty", "4.63 (×2): empty", "4.99: empty"]}, "nearest_atoms": ["Mo 0.00 0.00 2.36", "B -1.32 0.76 0.88", "B 0.00 -1.52 0.88", "B 1.32 0.76 0.88", "N -1.26 2.17 0.53", "N 1.25 -2.18 0.53", "N 2.51 0.00 0.53", "N 1.26 2.17 0.53", "N -2.51 0.00 0.53", "N -1.25 -2.18 0.53", "B 2.50 -1.44 0.47", "B 0.00 2.88 0.47", "B -2.50 -1.44 0.47"], "next_states_found": [{"higher_by_eV": {"HSE06": 0.45}, "net_spin_μB": 1, "structure": "One Mo lies 1.70 Å along the normal from a site of N, with 3 B at 2.12 Å. The sheet bends by 0.7 Å across the cell."}]}, {"charge": -1, "method": "HSE06", "net_spin_μB": 2, "structure": "One Mo lies 1.74 Å along the normal from a site of N, with 3 B at 2.09 Å. The sheet bends by 0.8 Å across the cell.", "largest_moments_μB": ["Mo 1.88"], "Bader_charges_e": ["Mo +0.04"], "one_electron_levels_in_the_gap_eV": {"HSE06": ["0.30: up, filled, 54% on B, 27% on N, 19% on Mo", "0.51: up, filled, 85% on N, 15% on B", "1.59 (×2): up, filled, 45% on Mo, 36% on B, 19% on N", "2.78 (×2): up, filled, 78% on Mo, 14% on B, 7% on N", "2.82: up, filled, 53% on Mo, 33% on B, 14% on N", "5.22: up, empty, 79% on Mo, 14% on B, 7% on N", "0.41: down, filled, 60% on B, 22% on N, 17% on Mo", "0.53: down, filled, 85% on N, 15% on B", "2.03 (×2): down, filled, 41% on B, 41% on Mo, 18% on N", "3.68: down, filled, 43% on B, 42% on Mo, 14% on N", "5.38: down, empty, 58% on Mo, 24% on B, 18% on N"], "r²SCAN+rVV10 with spin–orbit coupling": ["0.30: filled", "0.45: filled", "0.52 (×2): filled", "1.57: filled", "1.61: filled", "1.94 (×2): filled", "2.53: filled", "2.69: filled", "2.78: filled", "3.34: filled", "4.65: empty", "4.90: empty", "4.96: empty", "5.00: empty"]}, "charge_correction_eV": 0.9, "nearest_atoms": ["Mo 0.00 0.00 2.46", "B 1.31 0.75 1.01", "B -1.31 0.75 1.01", "B 0.00 -1.51 1.01", "N -1.26 2.17 0.56", "N 2.51 0.00 0.56", "N 1.25 2.17 0.56", "N -2.51 0.00 0.56", "N -1.25 -2.17 0.57", "N 1.25 -2.17 0.57", "B 0.00 2.87 0.47", "B 2.49 -1.44 0.48", "B -2.49 -1.44 0.48"]}], "lowest_neutral_shapes_of_the_search": [{"method": "r²SCAN+rVV10, roughly, in the small cell", "above_the_lowest_eV": 0.0, "net_spin_μB": 3, "structure": "One Mo lies 1.71 Å along the normal from a site of N, with 3 B at 2.13 Å. The sheet bends by 0.4 Å across the cell."}, {"method": "r²SCAN+rVV10, roughly, in the small cell", "above_the_lowest_eV": 1.33, "net_spin_μB": 5, "structure": "One Mo lies 1.96 Å along the normal and 0.07 Å sideways from a site of N, with 3 B at 2.18 and 2.40 (×2) Å. The sheet bends by 0.4 Å across the cell."}], "run_times": ["r²SCAN+rVV10 single point in our DFT code (50 atoms): 9 s on 4 vCPUs (AMD EPYC).", "r²SCAN+rVV10 rough relaxations of the search, up to eight in turn, in our DFT code, 20 runs (50 atoms): 32 to 4,327 s each on 4 vCPUs (AMD EPYC 9755).", "relaxations with a learned potential, and not DFT (50 atoms): 5 s on one shared H100.", "relaxations with the learned potential PET-MAD, and not DFT (50 atoms): 105 s on 16 vCPUs (Intel Xeon).", "r²SCAN+rVV10 single point in our DFT code, 6 runs (162 atoms): 28 to 161 s each on 16 vCPUs (AMD EPYC, AMD EPYC 9755, Intel Xeon 6975P-C, Intel Xeon Platinum 8488C).", "r²SCAN+rVV10 relaxation in our DFT code, 11 runs (162 atoms): 173 to 1,490 s each on 16 vCPUs (AMD EPYC 9755, Intel Xeon 6975P-C, Intel Xeon Platinum 8259CL, Intel Xeon Platinum 8488C).", "HSE06 single point in our DFT code (162 atoms): 16 s on one H200.", "HSE06 relaxation in our DFT code, 10 runs (162 atoms): 15 to 145 s each on one H100.", "HSE06 search for a lower electronic state in our DFT code, 5 runs (162 atoms): 32 to 40 s each on one H100.", "r²SCAN+rVV10 search for a lower electronic state in our DFT code, 5 runs (162 atoms): 235 to 378 s each on 16 vCPUs (AMD EPYC 9755, Intel Xeon 6975P-C).", "screened hybrid single point in our DFT code (162 atoms): 33 s on one H200.", "screened hybrid single point with a search for a lower electronic state in our DFT code, 4 runs (162 atoms): 48 to 136 s each on one H100.", "rev-vdW-DF2 single point in our DFT code (162 atoms): 27 s on 16 vCPUs (AMD EPYC).", "rev-vdW-DF2 relaxation with a search for a lower electronic state in our DFT code, 4 runs (162 atoms): 272 to 603 s each on 16 vCPUs (AMD EPYC 9755).", "r²SCAN+rVV10 spin–orbit single point in our DFT code (162 atoms): 14 s on one H200.", "r²SCAN+rVV10 spin–orbit single point with a search for a lower electronic state in our DFT code, 4 runs (162 atoms): 25 to 46 s each on one H100."]}